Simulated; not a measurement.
{"formula": "SbTeI", "space_group": "C2/m", "property": "electric field gradients and quadrupole couplings", "method": {"name": "r²SCAN+rVV10", "program": "dft", "known_error": "In our tests on 74 crystals, 83 quadrupole couplings of various elements lay typically 10% from the measured ones, and within 25% four times in five, though small ones can be far off."}, "notes": ["The gradients are for atoms at rest. Vzz is the tensor's principal value of largest size. A coupling is the size of eQVzz/h, for the isotope's tabulated quadrupole moment Q (Stone, IAEA, INDC(NDS)-0833, 2021).", "Spin–orbit coupling is left out, which can move the gradients at and beside Sb, Te and I. In our tests it moved some heavy elements' by next to nothing, and Bi's in Bi₂Se₃ by over half.", "The remaining notes are on the crystal's structure and ground state.", "With spin–orbit coupling a gap in r²SCAN+rVV10 is usually too narrow, so it needn't be nearer the real one than the gap without."], "caution": "The crystal's structure or ground state is in some doubt; see the notes after the results.", "values": {"sites": {"Sb": {"Vzz_1e21_V_per_m2": -15.7, "asymmetry": 0.11, "isotope": "121Sb", "quadrupole_coupling_size_MHz": 206, "highest_NQR_line_MHz": 61.6}, "Te": {"Vzz_1e21_V_per_m2": 20.6, "asymmetry": 0.53}, "I": {"Vzz_1e21_V_per_m2": -20.6, "asymmetry": 0.67, "Vzz_axis": "at 86° to its shortest bond (to Sb)", "isotope": "127I", "quadrupole_coupling_size_MHz": 343, "highest_NQR_line_MHz": 95.8}}}, "structure": {"cell": {"a": 13.865, "b": 4.251, "c": 9.355, "beta": 129.02}, "sites": [["Sb", "4i", 0.1322, 0, 0.2554], ["Te", "4i", 0.1761, 0, 0.5955], ["I", "4i", 0.4193, 0, 0.1359]], "relaxed_in": "r²SCAN+rVV10", "starting_structure": "a measured one from the Crystallography Open Database"}, "ground_state": {"method": "r²SCAN+rVV10", "program": "dft", "energy_above_hull_meV_per_atom": 0, "magnetic_order": "none"}, "notes_on_the_results": {"notes": ["By Löwdin's projections, I's p orbital along the axis of Vzz holds 1.88 electrons, and the two across it 1.72 each on average. These counts move charge from anions to cations, so they compare only between sites with like neighbours, and to about 0.03 electron. In our tests an imbalance of under 0.2 electron followed the gradient poorly.", "The remaining notes are on the crystal's structure and ground state.", "At its size, the gap in r²SCAN+rVV10 is typically 20 to 40% too narrow, by our tests, and can be under half the real one."]}, "run_times": {"this_property": ["r²SCAN+rVV10 single point with electric field gradients (6 atoms, 200 k-points): 16 s on 4 vCPUs (AMD EPYC).", "r²SCAN+rVV10 single point (6 atoms, 200 k-points): 24 s on 4 vCPUs (AMD EPYC).", "Together these used 2.7 vCPU-minutes."]}}